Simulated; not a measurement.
{"formula": "Th5GeSe4", "space_group": "Immm", "property": "plasma frequency and Fermi velocity", "method": {"name": "r²SCAN+rVV10", "program": "The DFT code and BoltzTraP2 26.3.1", "known_error": "In our tests on 28 metals, its plasma frequencies missed the measured ones by 13% in the median and were mostly too high, most of all in the magnets Fe and FeSn, at 1.7 and 2.6 times the measured."}, "notes": ["BoltzTraP2 interpolated the bands from 2645 irreducible k-points. The sums over the Fermi surface are at 300 K, without spin–orbit coupling. The plasma frequency is Drude's, unscreened. All electrons are taken to have one mean free path λ, which isn't calculated. Correlations that make electrons heavier are left out."], "values": {"plasma_frequency_eV": 4.49, "rms_fermi_velocity_1e5_m_per_s": 5.68, "resistivity_times_mean_free_path_1e-16_ohm_m2": 14.7, "lowest_plasma_frequency_eV": 4.2, "highest_plasma_frequency_eV": 4.62, "resistivity_times_mean_free_path_along_best_axis_1e-16_ohm_m2": 13.3, "resistivity_times_mean_free_path_along_worst_axis_1e-16_ohm_m2": 16.5}, "structure": {"cell": {"a": 4.247, "b": 5.95, "c": 20.898}, "sites": [["Th", "2a", 0, 0, 0], ["Th", "4i", 0, 0, 0.2011], ["Th", "4i", 0, 0, 0.4015], ["Ge", "2d", 0.5, 0, 0.5], ["Se", "4j", 0.5, 0, 0.1005], ["Se", "4j", 0.5, 0, 0.3]], "relaxed_in": "r²SCAN+rVV10", "starting_structure": "a calculated one from the Alexandria database"}, "ground_state": {"method": "r²SCAN+rVV10", "program": "dft", "energy_above_hull_meV_per_atom": 5, "magnetic_order": "none"}, "notes_on_the_results": {"notes": ["The plasma frequency is 4.62 eV along a, 4.62 along b and 4.20 along c, with a root mean square of 4.49. On their own k-mesh, these sums have 0.63 states per eV and atom at the Fermi level.", "The resistivity times λ is 13.3 × 10⁻¹⁶ Ω m² along b, 14.7 along a and 16.5 along c, with a harmonic mean of 14.7."]}, "run_times": {"this_property": ["r²SCAN+rVV10 single point with band energies, 10 runs (10 atoms, 160 k-points): from 13 s (bands at 65 k-points) to 3.2 min (bands at 1,322 k-points) on 16 vCPUs (Intel Xeon), summing to 9.6 min.", "BoltzTraP2, band interpolation and Boltzmann transport, 5 runs (10 atoms, 9 bands): from 6 s (410 irreducible k-points) to 47 s (2,645 irreducible k-points) on 4 vCPUs (AMD EPYC), summing to 87 s.", "Together these used 2.7 vCPU-hours."]}}